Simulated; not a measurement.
{"formula": "Ba6SbS4", "space_group": "Cmcm", "property": "magnetic moments under pressure", "method": {"name": "r²SCAN+rVV10, from cells of slightly less and more volume with the shape and atoms relaxed, at 0 K", "program": "dft", "known_error": "In our tests of r²SCAN on three strongly magnetic metals, the net moment's fall with pressure was within 12% of the measured one in two of them, but three times too small in YFe₂, and in 29 crystals whose d ln m/d ln V was 1 or more, another meta-GGA found no magnetic order in half, and typically differed by a factor of two in the rest."}, "notes": ["The values leave out spin–orbit coupling.", "The remaining notes are on the crystal's structure and ground state.", "r²SCAN+rVV10 can give a metal moments that are too large, or that the real one lacks, and can choose the wrong order."], "caution": "The crystal's structure or ground state is in some doubt; see the notes after the results.", "structure": {"cell": {"a": 4.642, "b": 14.879, "c": 22.99}, "sites": [["Ba", "4a", 0, 0, 0], ["Ba", "4c", 0, 0.1687, 0.25], ["Ba", "8f", 0, 0.2725, 0.5846], ["Ba", "8f", 0, 0.457, 0.1621], ["Sb", "4c", 0, 0.8415, 0.25], ["S", "8f", 0, 0.0936, 0.1221], ["S", "8f", 0, 0.3624, 0.0407]], "relaxed_in": "r²SCAN+rVV10", "starting_structure": "a calculated one from the Alexandria database"}, "values": {"log_moment_slope_with_log_volume": 0.84, "hydrostatic_bulk_modulus_GPa": 35.9}, "ground_state": {"method": "r²SCAN+rVV10", "program": "dft", "energy_above_hull_meV_per_atom": 32, "magnetic_order": "ferromagnetic", "kind_of_order_is_decided_in_this_method": false}, "notes_on_the_results": {"notes": ["With 2% less and more volume (steps of 0.02 in ln V), and the shape and atoms relaxed, in the same magnetic order, the pressure changes by +0.75 and −0.69 GPa, which is a bulk modulus of 35.9 GPa. Each 1% of volume changes a by 0.28%, b by 0.38% and c by 0.35%.", "The integral of the spin density's size, which is 0.09 μB per atom, changes by −1.76% when squeezed and by +1.60% when stretched, so d ln m/d ln V is 0.84. The net moment changes by −0.019 and +0.018 μB per formula unit.", "The remaining notes are on the crystal's structure and ground state.", "The magnetic order is undecided, since a rougher run with opposed spins, which are slight within the atomic spheres, ended near or below parallel spins and wasn't followed up.", "The ground state's bands, in r²SCAN+rVV10, touch or overlap only slightly, and that functional can close a real gap."]}, "run_times": {"this_property": ["r²SCAN+rVV10 relaxation in a fixed cell, 6 runs (22 atoms, 225 k-points, spin-polarised): from 72 s (1 step) to 3.7 min (5 steps) on 16 vCPUs, summing to 17 min."]}}